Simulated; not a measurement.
{"formula": "In2SnTe", "space_group": "I-42d", "property": "surface energy and band edges", "of": {"face": "(1 0 1)", "termination": "half a plane of In, with Te at 0.74 Å beneath it as cut"}, "method": {"name": "r²SCAN+rVV10 on a slab, with HSE06 for the band edges that are marked so", "program": "dft", "known_error": "In our tests on ten faces, ionisation energies were on average 0.4 eV off in HSE06 and 0.8 in r²SCAN, and up to 1.1 and 1.7 too low (MgO), and seven faces' affinities 0.3 and 0.4 eV off on average, and up to 0.9 and 1.2; the surface energy is untested."}, "notes": ["The band edges are the crystal's own, and leave out the face's states in the gap.", "The cut leaves half of one plane on each side, and a face that ends in a whole plane can have very different values.", "The cut breaks 6.2 In–Te (2.93 Å) and 2.1 In–Sn (2.78 Å) bonds per nm², for the two new faces together.", "The slab is bare and stoichiometric. A learned potential (PET-OMat) chose its cut and starting positions, from which r²SCAN+rVV10 relaxed it, with its middle held. A reconstruction may have been missed.", "The remaining notes are on the crystal's structure and ground state.", "With spin–orbit coupling a gap in r²SCAN+rVV10 is usually too narrow, so it needn't be nearer the real one than the gap without."], "caution": "Some of these results are doubtful; see the notes after them.", "values": {"surface_energy_J_per_m2": 0.56, "ionisation_energy_eV": 4.67, "electron_affinity_eV": 4.55, "ionisation_energy_hse06_eV": 4.75, "electron_affinity_hse06_eV": 4.41, "gap_at_face_eV": 0.01, "filled_surface_states_above_valence_top_eV": 0.11, "tensile_surface_stress_averaged_over_directions_N_per_m": 1.0, "outer_atoms_move_out_from_slab_middle_A": {"In": -0.78}}, "structure": {"cell": {"a": 6.566, "c": 13.315}, "sites": [["In", "8d", 0.2298, 0.25, 0.125], ["Sn", "4a", 0, 0, 0], ["Te", "4b", 0, 0, 0.5]], "relaxed_in": "r²SCAN+rVV10", "starting_structure": "a calculated one from the Alexandria database", "slab": {"atoms": 64, "thickness_A": 23.6, "surface_cell": {"a": 6.57, "b": 14.85, "gamma": 90.0}}}, "ground_state": {"method": "r²SCAN+rVV10", "program": "dft", "energy_above_hull_meV_per_atom": 21, "magnetic_order": "none"}, "notes_on_the_results": {"notes": ["Relaxing forms new Sn–Te bonds of 3.01 Å.", "It moves In atoms by up to 1.9 Å, so the values are of a face that has rearranged, and may no longer end as it was cut.", "The values leave out spin–orbit coupling, which takes the crystal's gap from 0.12 to 0.00 eV, and can move both band edges. If it inverts the bands, the real face may have states that cross the gap.", "Another cut of this face gives 0.55 J/m², as the mean of its two sides.", "Another cut of this face, which the learned potential puts about as low or lower, wasn't calculated to the end or failed a check.", "The remaining notes are on the crystal's structure and ground state.", "In r²SCAN+rVV10, a gap as narrow as this crystal's is often half the real one, or less."]}, "run_times": {"this_property": ["The learned potential PET-OMat, first guess at the structure, which DFT may not use (8 atoms): 10 s on 4 vCPUs (AMD EPYC).", "The learned potential PET-OMat, screening and relaxations of candidate slabs, 3 runs (at most 128 atoms): from 51 s (1 face) to 3.9 min (13 faces) on 16 vCPUs, summing to 5.7 min.", "r²SCAN+rVV10 relaxation in a fixed cell (24 atoms, 9 k-points, cell with vacuum, 6 steps): 84 s on 4 vCPUs (Intel Xeon 6975P-C).", "r²SCAN+rVV10 relaxation in a fixed cell (40 atoms, 9 k-points, cell with vacuum, 6 steps): 5 s on one H100 GPU.", "r²SCAN+rVV10 single point, 5 runs: from 19 s (8 atoms, 128 k-points) to 6.2 min (48 atoms, 15 k-points, cell with vacuum) on 4 vCPUs, summing to 10 min.", "r²SCAN+rVV10 single point, 2 runs (cell with vacuum): 4 s (40 atoms, 16 k-points) and 7 s (48 atoms, 45 k-points) on one H100 GPU.", "r²SCAN+rVV10 single point (16 atoms, 450 k-points): 71 s on 16 vCPUs (AMD EPYC).", "r²SCAN+rVV10 single point with band energies (40 atoms, 16 k-points, bands at 20 k-points, cell with vacuum): 6 s on one H100 GPU.", "r²SCAN+rVV10 single point with band energies (8 atoms, 75 k-points, bands at 1 k-point): 11 s on 4 vCPUs (Intel Xeon Platinum 8259CL).", "HSE06 single point with band energies (8 atoms, 75 k-points, bands at 1 k-point): 26 s on 16 vCPUs (Intel Xeon).", "HSE06 single point with band energies, 2 runs (8 atoms, 75 k-points, bands at 3 k-points): 62 to 74 s each on 16 vCPUs (Intel Xeon).", "r²SCAN+rVV10 single point, 4 runs: from 33 s (16 atoms, 9 k-points, cell with vacuum) to 57 s (16 atoms, 60 k-points) on 4 vCPUs (Intel Xeon), summing to 2.9 min.", "r²SCAN+rVV10 single point, 15 runs: from 20 s (16 atoms, 72 k-points) to 9.6 min (64 atoms, 35 k-points, cell with vacuum) on 16 vCPUs, summing to 35 min.", "HSE06 single point, 4 runs (cell with vacuum): from 72 s (16 atoms, 9 k-points) to 16 min (48 atoms, 6 k-points) on 16 vCPUs (Intel Xeon), summing to 24 min.", "r²SCAN+rVV10 relaxation in a fixed cell, 6 runs (cell with vacuum): from 63 s (16 atoms, 16 k-points, 8 steps) to 4.4 min (48 atoms, 6 k-points, 12 steps) on 16 vCPUs, summing to 15 min.", "r²SCAN+rVV10 single point with band energies, 3 runs (cell with vacuum): from 96 s (24 atoms, 25 k-points, bands at 16 k-points) to 12 min (64 atoms, 12 k-points, bands at 17 k-points) on 16 vCPUs (Intel Xeon), summing to 21 min.", "Together these used 29 vCPU-hours and 23 s of an H100.", "These runs were for 6 cuts of its faces together."]}}